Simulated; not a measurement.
{"formula": "Cu3POSe3", "space_group": "Cm", "property": "band gap under pressure", "method": {"name": "r²SCAN, from cells of slightly less and more volume with the shape and atoms relaxed, at 0 K", "program": "dft", "known_error": "In our tests of r²SCAN on nine mostly stiff crystals without moments, the gap's dE/d ln V was on average 1.0 eV from the measured one and its dE/dP 7 meV per GPa, though a soft crystal's error per GPa can be many times that."}, "notes": ["The remaining notes are on the crystal's structure and ground state.", "r²SCAN binds monovalent Cu in oxides too weakly against divalent Cu and the metal, by about 0.1 eV for each Cu atom in our test against measurement. So it makes Cu₂O unstable against CuO and Cu, though the real one is stable.", "r²SCAN puts Cu's and Ag's filled d levels too high, so such a compound's gap is typically 0.6 to 1.1 eV too narrow, and can close."], "values": {"gap_slope_with_pressure_meV_per_GPa": 45.9, "gap_slope_with_log_volume_eV": -2.25, "least_direct_gap_slope_with_log_volume_eV": -2.15, "hydrostatic_bulk_modulus_GPa": 49.1}, "structure": {"cell": {"a": 8.215, "b": 7.454, "c": 6.353, "beta": 129.07}, "sites": [["Cu", "2a", 0, 0, 0], ["Cu", "4b", 0.1694, 0.282, 0.5932], ["P", "2a", 0.6441, 0, 0.1264], ["O", "2a", 0.5835, 0, 0.31], ["Se", "2a", 0.9981, 0, 0.364], ["Se", "4b", 0.0346, 0.264, 0.8372]], "relaxed_in": "r²SCAN", "starting_structure": "a calculated one from the Open Quantum Materials Database"}, "ground_state": {"method": "r²SCAN", "program": "dft", "energy_above_hull_meV_per_atom": 122, "band_gap_eV": 0.49, "magnetic_order": "none"}, "notes_on_the_results": {"notes": ["With 2% less and more volume (steps of 0.02 in ln V), and the shape and atoms relaxed, the pressure changes by +1.04 and −0.93 GPa, which is a bulk modulus of 49.1 GPa. Each 1% of volume changes a by 0.43%, b by 0.19% and c by 0.25%, and the angles too.", "The r²SCAN gap changes by +45 meV when squeezed and by −45 meV when stretched, so dE/d ln V is −2.25 eV and dE/dP is 45.9 meV per GPa.", "The least direct gap changes by +41 meV when squeezed and by −45 meV when stretched, so its dE/d ln V is −2.15 eV and its dE/dP is 43.8 meV per GPa."]}, "run_times": {"this_property": ["r²SCAN relaxation in a fixed cell, 9 runs (8 atoms, 252 k-points): from 23 s (5 steps) to 34 s (6 steps) on 16 vCPUs (AMD EPYC), summing to 4.2 min.", "r²SCAN single point with band energies, 3 runs (8 atoms, 150 k-points, bands at 68 k-points): 22 to 29 s each on 4 vCPUs (AMD EPYC), summing to 78 s.", "Together these used 72 vCPU-minutes."]}}